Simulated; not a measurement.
{"fragment": "C2H2", "formula": "C2H2", "face": "IrAl(110)", "about": "Part of a network of reactions for the thermal atomic layer deposition of IrAl on itself. The slab was cut from the crystal at rev-vdW-DF2's lattice (a = 3.006 Å), and is 6.5 Å thick, with its lowest 50% of atoms held and Al and Ir outermost. In rev-vdW-DF2 it had the lowest surface energy, by only 1 to 3%, of 8 endings of 5 low-index faces that aren't polar, each in its smallest cell, at chemical potentials midway between those of the film's equilibria with its two neighbouring solids. In rev-vdW-DF2's tests of this slab with Cl, CO and an adatom, a finer k-mesh than the energies' moved an energy of adsorption by up to 0.04 eV (2.2%), a wider cell (where the site was the same) by 0.02 eV (1.0%), and more held layers by 0.08 eV (4.1%), where the percentages are of those energies' mean size.", "method": "Plane-wave PAW DFT. rev-vdW-DF2 made the structures and vibrations, from starts that learned potentials proposed, and r²SCAN+rVV10, optB88-vdW and RPBE are single points on those structures. optB88-vdW is close kin to rev-vdW-DF2, so their agreement shows little, and RPBE has no dispersion, so it binds large fragments too weakly. A star marks what is adsorbed. Each fragment is alone in its cell on a clean face, where a film that grows is crowded and rough. Energies are electronic, with no zero-point energy unless they say so. The slab is Al32Ir32, with its lowest 32 atoms held, in a cell of 1.02 nm² by 22.5 Å, with a dipole correction. Its k-mesh is 2×2 shifted for structures and 3×3 for energies, which are extrapolated from a Gaussian smearing of 0.2 eV. Each energy had a search for lower electronic states. rev-vdW-DF2's also tested for a magnet, and the other methods have spin only where it found one. Free molecules and solids were relaxed in rev-vdW-DF2 too, in cells and meshes of their own, and each method has one cutoff for them and the slab. Atoms count as bonded within 1.22 times the sum of their covalent radii plus 0.1 Å, and hollows of different stacking aren't told apart. Wavenumbers are with the slab held still, so by the reduced mass the stretch of a bond to one of its atoms is too low, by up to about half where that atom is much the lighter.", "search": "The learned potential PET-MAD relaxed 40 starts, which were made by docking it at random sites. It then tried 16 changes to the lowest. Another learned potential relaxed 96 more starts. DFT relaxed 2 of the proposed structures.", "known_errors": ["Against 9 binding energies of H, O and small molecules on Ru, Rh and Ir, derived from measurements, the mean absolute error was 0.33 eV (29% of the mean size) in rev-vdW-DF2, 0.49 (43%) in r²SCAN+rVV10, 0.33 (29%) in optB88-vdW and 0.29 (25%) in RPBE. In rev-vdW-DF2, all of them were too strong. RPBE's error is mostly that of NH₃ and two alkanes, which it binds too weakly or not at all. In rev-vdW-DF2, 7 differences between them of over 0.2 eV (0.61 on average) were 25% off, and 100% had the right sign. So rev-vdW-DF2 missed our pass mark (0.2 eV and 25%, with differences under 50% off and 85% right in sign). Trends between faces are barely tested. No measured case had a halogen, a precursor or a large ligand, or was on Mo or a compound.", "A random 75 early fragments were searched again, about three times as hard and from another seed. In rev-vdW-DF2 that found a state over 0.1 eV lower (3% of a mean formation energy) in 6 of them, by at most 0.8 eV. The larger ones among them had had about 50 to 65 starts on PET-MAD, where later ones have 112."], "adsorption_energy_eV": {"reaction": "C2H2(g) → C2H2*", "rev-vdW-DF2": -2.75, "r²SCAN+rVV10": -3.1, "optB88-vdW": -2.6, "RPBE": -2.08, "range": "1.02 eV, 39% of their mean size (0.50 eV without RPBE)", "signs": "agree"}, "formation_energy_eV": {"reaction": "2 CH4(g) → C2H2* + 3 H2(g)", "rev-vdW-DF2": 1.75, "r²SCAN+rVV10": 1.81, "optB88-vdW": 1.83, "RPBE": 2.46, "range": "0.71 eV, 36% of their mean size (0.08 eV without RPBE)", "signs": "agree"}, "desorption": {"about": "Whole, by detailed balance with an ideal gas, assuming that every collision sticks with no barrier, on 15 sites a nm². It may react sooner. The adsorbate's atoms vibrate harmonically on a rigid slab, with imaginary modes and those under 50 cm⁻¹ raised to that, which understates the entropy of what is loosely bound.", "°C": [200, 300, 400], "rev-vdW-DF2_zero_point_change_on_adsorbing_eV": 0.1, "free_energy_of_adsorption_at_10_Pa_eV": {"rev-vdW-DF2": [-1.47, -1.21, -0.95], "r²SCAN+rVV10": [-1.82, -1.56, -1.3], "optB88-vdW": [-1.31, -1.05, -0.79], "RPBE": [-0.79, -0.53, -0.27]}, "log10_rate_constant_per_s": {"rev-vdW-DF2": [-11.4, -6.5, -3.0], "r²SCAN+rVV10": [-15.1, -9.5, -5.6], "optB88-vdW": [-9.8, -5.1, -1.8], "RPBE": [-4.2, -0.5, 2.1], "range": [10.9, 9.0, 7.7], "range_without_RPBE": [5.3, 4.4, 3.8]}}, "in_rev-vdW-DF2": {"bonded": "C to 2 Al and 1 Ir (×2)", "bonds_to_the_slab_Å": {"C1–Ir(s)": [2.1], "C1–Al(s)": [2.27, 2.27], "C3–Ir(s)": [2.1], "C3–Al(s)": [2.27, 2.27]}, "own_bonds_Å": {"C1–H2": 1.1, "C1–C3": 1.4, "C3–H4": 1.1}, "bader_charge_e": -1.01, "bader_charges_e": {"C1": -0.57, "H2": 0.06, "C3": -0.57, "H4": 0.06}, "work_function_eV": {"clean": 5.22, "with_it": 4.77}, "d_band_centre_of_the_bonded_atoms_when_clean_eV": -1.69, "largest_move_of_a_slab_atom_Å": 0.14, "wavenumbers_cm-1": "221 318 344 419 604 744 926 1058 1195 1242 2995 3013", "poses_and_their_eV_above_it_on_the_structures_mesh": [["C to 2 Al and 1 Ir (×2)", 0.0], ["C to 1 Al and 2 Ir (×2)", 0.51]], "structure_Å": "C1 0.00 0.00 1.36; H2 -0.39 0.28 2.35; C3 1.15 -0.81 1.36; H4 1.54 -1.08 2.35; Al(s) -0.37 -1.73 -0.06; Al(s) 1.51 0.92 -0.06; Ir(s) -1.15 0.81 -0.20; Ir(s) 2.29 -1.62 -0.20"}, "run_times": ["a search for a fragment's poses with the learned potential PET-MAD (68 atoms): 102 s on 16 vCPUs (AMD EPYC).", "relaxations with a learned potential, and not DFT (68 atoms): 9 s on one shared H100.", "rev-vdW-DF2 relaxation of a slab, 3 runs (64 to 68 atoms): 18 to 47 s each on 16 vCPUs (AMD EPYC, Intel Xeon).", "rev-vdW-DF2 single point on a slab, with a search for lower electronic states, 3 runs (64 to 68 atoms): 18 to 173 s each on 16 vCPUs (AMD EPYC).", "r²SCAN+rVV10 single point on a slab, with a search for lower electronic states, 2 runs (64 to 68 atoms): 67 to 149 s each on 16 vCPUs (AMD EPYC, Intel Xeon).", "optB88-vdW single point on a slab, with a search for lower electronic states, 2 runs (64 to 68 atoms): 24 to 86 s each on 16 vCPUs (AMD EPYC, Intel Xeon).", "RPBE single point on a slab, with a search for lower electronic states, 2 runs (64 to 68 atoms): 18 to 32 s each on 16 vCPUs (AMD EPYC, Intel Xeon).", "rev-vdW-DF2 force constants of an adsorbate by finite differences in the DFT code (68 atoms): 228 s on 16 vCPUs (AMD EPYC)."]}